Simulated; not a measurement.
{"formula": "KIrF5", "space_group": "C2/c", "property": "altermagnetism and spin splitting", "method": {"name": "r²SCAN", "program": "dft", "known_error": "Its classing of a given order agreed with a second analysis for all 137 antiferromagnets in our tests, so it is as sure as the calculated order and structure."}, "notes": ["The values leave out spin–orbit coupling.", "The remaining notes are on the crystal's structure and ground state.", "With spin–orbit coupling a gap in r²SCAN is usually too narrow, so it needn't be nearer the real one than the gap without.", "The magnetic orders were compared without spin–orbit coupling, which is strong on Ir, and can change which is lowest.", "r²SCAN can choose the wrong magnetic order, or give one to a crystal that really has none."], "caution": "Some of these results are doubtful; see the notes after them.", "structure": {"cell": {"a": 7.581, "b": 7.656, "c": 7.387, "beta": 94.11}, "sites": [["K", "4e", 0, 0.4708, 0.25], ["Ir", "4a", 0, 0, 0], ["F", "4e", 0, 0.1026, 0.25], ["F", "8f", -0.0675, 0.2325, 0.9286], ["F", "8f", 0.2453, -0.0579, 0.489]], "relaxed_in": "r²SCAN", "starting_structure": "a calculated one from the Alexandria database"}, "values": {"is_altermagnet": false, "largest_spin_moment_within_a_sphere_μB": 0.49, "best_other_order_less_best_altermagnet_meV_per_magnetic_atom": -0.6}, "ground_state": {"method": "r²SCAN", "program": "dft", "energy_above_hull_meV_per_atom": 0, "magnetic_order": "antiferromagnetic"}, "notes_on_the_results": {"notes": ["In the calculated order, spins are opposed in all of the Ir–Ir pairs at 3.69 Å. The real crystal's pattern can be another.", "It isn't an altermagnet, since a translation takes one spin's atoms to the other's, which makes the two spins' bands the same at every k-point. Of the orders that were searched, the best altermagnet lies within 1 meV per Ir of it, which is too close to rank. That compares the best order of each sort on the structure and k-points of the search's rougher runs, and so leaves out what each gains by relaxing.", "The remaining notes are on the crystal's structure and ground state.", "The crystal's relaxation moved far from the starting structure.", "Without a U, the gap in r²SCAN of a compound with moments on an open d shell can be several times too narrow."]}}